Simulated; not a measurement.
{"formula": "MoFe2", "space_group": "P6_3/mmc", "property": "magnetic moments under pressure", "method": {"name": "r²SCAN, from cells of slightly less and more volume with the shape and atoms relaxed, at 0 K", "program": "dft", "known_error": "In our tests of r²SCAN on three strongly magnetic metals, the net moment's fall with pressure was within 12% of the measured one in two of them, but three times too small in YFe₂, and in 29 crystals whose d ln m/d ln V was 1 or more, another meta-GGA found no magnetic order in half, and typically differed by a factor of two in the rest."}, "notes": ["The remaining notes are on the crystal's structure and ground state.", "r²SCAN puts the magnetic metals Cr, Fe and Co too low in energy beside many of their compounds, so one that has been made can seem unstable, most of all where that element is among its competing phases.", "r²SCAN can give a metal moments that are too large, or that the real one lacks, and can choose the wrong order."], "structure": {"cell": {"a": 4.804, "c": 7.828}, "sites": [["Mo", "4f", "1/3", "2/3", 0.0607], ["Fe", "2a", 0, 0, 0], ["Fe", "6h", 0.8304, 0.6608, 0.25]], "relaxed_in": "r²SCAN", "starting_structure": "a calculated one from the Materials Project"}, "values": {"log_moment_slope_with_log_volume": 0.93, "hydrostatic_bulk_modulus_GPa": 200}, "ground_state": {"method": "r²SCAN", "program": "dft", "energy_above_hull_meV_per_atom": 141, "magnetic_order": "ferromagnetic"}, "notes_on_the_results": {"notes": ["With 2% less and more volume (steps of 0.02 in ln V), and the shape and atoms relaxed, in the same magnetic order, the pressure changes by +4.17 and −3.84 GPa, which is a bulk modulus of 200 GPa. Each 1% of volume changes a by 0.34% and c by 0.32%.", "The integral of the spin density's size, which is 2.02 μB per atom, changes by −1.91% when squeezed and by +1.81% when stretched, so d ln m/d ln V is 0.93. The net moment changes by −0.091 and +0.085 μB per formula unit."]}, "run_times": {"this_property": ["r²SCAN relaxation in a fixed cell, 5 runs (12 atoms, 700 k-points, spin-polarised): from 15 s (2 steps) to 27 s (3 steps) on 16 vCPUs (AMD EPYC), summing to 1.9 min."]}}